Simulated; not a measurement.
{"formula": "Sr4LaZn5", "space_group": "P4/mmm", "property": "relaxed structure and formation energy", "method": {"name": "r²SCAN", "program": "dft", "known_error": "On alloys and other crystals with few anions or none in our tests, it missed measured formation enthalpies by 0.05 eV per atom and volumes by 1.5% on average. Its competing phases and elements may have used any of our builds. Put on one zero, their energies agreed within 0.13 meV per atom in nine of ten, but about one magnetic run in fifty ended in another state."}, "notes": ["A learned potential took the relaxation's first steps, and DFT finished it. No distortion of lower symmetry was looked for, except any that an order of spins or orbitals brings, so the crystal may be unstable against one.", "The hull is built from a list of measured and predicted phases of these elements, in the same method. Most of those were relaxed by a learned potential and then loosely by DFT, which in a few left the potential's cell as it was.", "The states at the Fermi level are averaged over about 0.1 eV.", "A label such as Sr1 counts that element's sites, in the structure's order.", "The formation energy is relative to fcc Sr (ferromagnetic in r²SCAN, unlike the real metal; the moments lower that metal by about 8 meV per Sr atom), double hcp La and hcp Zn.", "Our list of phases has no other structure of this formula, so none was compared."], "caution": "Some of these results are doubtful; see the notes after them.", "values": {"formation_energy_eV_per_atom": -0.197, "energy_above_hull_meV_per_atom": 43, "cohesive_energy_eV_per_atom": 2.04, "band_gap_eV": 0.0, "states_at_fermi_level_per_eV_per_atom": 0.67, "unenhanced_sommerfeld_coefficient_mJ_per_K2_per_mol_of_atoms": 1.58, "density_g_per_cm3": 4.73, "volume_Å3_per_atom": 28.68, "magnetic_order": "ferromagnetic", "kind_of_order_is_decided_in_this_method": false, "net_moment_μB_per_formula_unit": 0.27, "dimensions_of_bonding": 3, "is_polar": false, "nearest_neighbours_Å": {"La–Zn": 3.24, "Sr–Zn": 3.34}, "neighbours": {"Sr1": "8 Zn (4 at 3.36 and 4 at 3.41 Å), 1 La at 3.79 Å and 5 Sr (4 at 3.86 and 1 at 3.90 Å)", "Sr2": "8 Zn (4 at 3.34 and 4 at 3.35 Å) and 6 Sr (4 at 3.86 and 2 at 3.90 Å)", "La": "8 Zn at 3.24 Å, 2 Sr at 3.79 Å and 4 La at 3.86 Å", "Zn1": "8 Sr at 3.35 Å", "Zn2": "4 La at 3.24 Å and 4 Sr at 3.41 Å", "Zn3": "8 Sr (4 at 3.34 and 4 at 3.36 Å)"}, "shortest_distances_of_other_pairs_Å": {"Zn–Zn": 3.48}, "lowest_mixture_of_other_formulas": [{"formula": "SrZn", "space_group": "Pnma", "share_of_atoms": 0.6, "formation_energy_eV_per_atom": -0.201, "structure_is_from": "the Materials Project"}, {"formula": "LaZn2", "space_group": "Imma", "share_of_atoms": 0.3, "formation_energy_eV_per_atom": -0.4, "structure_is_from": "the Materials Project"}, {"formula": "Sr", "share_of_atoms": 0.1}], "energy_above_that_mixture_meV_per_atom": 43}, "structure": {"cell": {"a": 3.856, "c": 19.288}, "sites": [["Sr", "2g", 0, 0, 0.1967], ["Sr", "2g", 0, 0, 0.3988], ["La", "1a", 0, 0, 0], ["Zn", "1d", 0.5, 0.5, 0.5], ["Zn", "2h", 0.5, 0.5, 0.0903], ["Zn", "2h", 0.5, 0.5, 0.2989]], "relaxed_in": "r²SCAN", "before_relaxation": {"source": "a calculated one from the Alexandria database", "space_group": "P4/mmm", "cell": {"a": 3.869, "c": 19.452}, "sites": [["Sr", "2g", 0, 0, 0.1957], ["Sr", "2g", 0, 0, 0.3982], ["La", "1a", 0, 0, 0], ["Zn", "1d", 0.5, 0.5, 0.5], ["Zn", "2h", 0.5, 0.5, 0.0899], ["Zn", "2h", 0.5, 0.5, 0.2977]]}}, "notes_on_the_results": {"notes": ["The relaxed crystal is itself among the listed phases, one from Alexandria.", "The magnetic order is undecided, since a rougher run with opposed spins, which are slight within the atomic spheres, ended near or below parallel spins and wasn't followed up. DFT often gives a metal weak moments that the real one lacks, so this one's may not be real."]}, "run_times": {"relaxation_and_ground_state": ["The learned potential PET-MAD, first guess at the structure, which DFT may not use (10 atoms): 10 s on 4 vCPUs (Intel Xeon).", "r²SCAN single point, 7 runs (10 atoms): from 12 s (162 k-points, light settings) to 30 s (36 k-points, spin-polarised) on 4 vCPUs (AMD EPYC), summing to 2.6 min.", "r²SCAN single point, 4 runs (spin-polarised): from 10 s (20 atoms, 81 k-points, light settings) to 19 s (20 atoms, 98 k-points, light settings) on 16 vCPUs, summing to 58 s.", "r²SCAN relaxation (10 atoms, 128 k-points, spin-polarised, 4 steps): 18 s on 16 vCPUs (AMD EPYC).", "r²SCAN single point with band energies (10 atoms, 324 k-points, bands at 111 k-points, spin-polarised): 24 s on 16 vCPUs (AMD EPYC).", "Together these used 38 vCPU-minutes."]}}